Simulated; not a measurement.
{"formula": "SiC", "space_group": "F-43m", "property": "point defect", "of": {"defect": "Mo on Si's site"}, "method": {"name": "DD-RSH-CAM supercell at one k-point, with the atoms relaxed from where r²SCAN left them after a search in PBEsol, and corrected for its size, with r²SCAN's changes of energy in a larger supercell of 144 atoms", "program": "VASP 6.6.1, with our DFT code for the band gap and the permittivities, and pydefect 0.10.1 for the correction", "known_error": "Only four levels of V to Ni in semiconductors were checked, which were 0.5 eV from measured ones on average and up to 1.2; those tests had no larger supercell, no relaxation in the hybrid and no 4d or 5d guest. This method failed a later check on impurities of many sorts, though it would have passed without the cases in Ge. It missed 6 of 24 measured levels, and we allowed at most a fifth. With each missed one put at a band edge, it was off by 19% of the gap on average, and a guess of mid-gap by 28%. That leaves out 82 more, which it hadn't settled or hadn't been run for. Of the 17 in hosts other than Ge it missed 3, and was off by 14%, against that guess's 25%."}, "notes": ["VASP then relaxed the perfect cell and five of the defect's structures in DD-RSH-CAM, on the same lattice. The perfect cell's atoms hardly moved. The valence-band top is the perfect cell's highest level, moved by r²SCAN's step from its k-point to the true top, and the gap of 2.5 eV is DD-RSH-CAM's by our DFT code. DD-RSH-CAM's share of exact exchange falls from 100% at short range to 15% at long range, which is the inverse of the crystal's electronic permittivity, and is half way between at 0.3 Å.", "Where Mo has a partly filled d or f shell, its levels are less sure, since its starting structures and spins come from semilocal functionals, and a hybrid too can misplace such a shell.", "Each charge's spin was chosen at a k-point that splits degenerate levels, and in PBEsol unless another came close there, so a higher one may be the true one. Only the nearest neighbours are listed, so longer bonds may be left out.", "The remaining notes are on the crystal's structure and ground state.", "The gap in r²SCAN is typically 20 to 30% too narrow, by our tests."], "structure": {"cell": {"a": 4.356}, "sites": [["Si", "4a", 0, 0, 0], ["C", "4c", 0.25, 0.25, 0.25]], "relaxed_in": "r²SCAN", "starting_structure": "a measured one from the Crystallography Open Database"}, "values": {"host_band_gap_eV": 2.46, "stable_charges": [2, 1, 0], "transition_levels": [{"charges": "+2/+1", "above_valence_band_eV": 0.73, "below_conduction_band_eV": 1.73}, {"charges": "+1/0", "above_valence_band_eV": 1.32, "below_conduction_band_eV": 1.14}], "capture_of_a_carrier": {"charge_before": 0, "captures": "hole", "zero_phonon_line_eV": 1.32, "relaxation_energy_eV": 0.33, "mean_phonon_energy_meV": 92, "huang_rhys_factor": 3.5, "classical_barrier_to_nonradiative_capture_eV": 0.75, "emission_peak_if_radiative_eV": 0.99, "emission_width_at_300_K_eV": 0.42}}, "ground_state": {"method": "r²SCAN", "program": "our DFT code", "energy_above_hull_meV_per_atom": 0, "magnetic_order": "none"}, "notes_on_the_results": {"notes": ["Charges from +2 to −2 were calculated, in a supercell of 72 atoms whose images lie 9.7 Å apart. There, at one mean-value k-point, away from Γ, VASP relaxed 19 defect structures with PBEsol, and then, with r²SCAN, the best at each charge that the defect held. A relaxation stops, often at its first step in the second functional, once it is predicted to gain under 4 meV more in the first or 8 meV in the second, and that gain is counted. One that runs out of steps may have up to 50 meV left. The size correction (after Kumagai and Oba) uses a static permittivity of 9.8.", "With r²SCAN, VASP also relaxed the states that are stable or nearly so in a larger supercell, of 144 atoms whose images lie 12.7 Å apart, and corrected them likewise. That changed their energies by −0.10 eV at +2, −0.01 eV at +1 and +0.02 eV at 0. DD-RSH-CAM wasn't run in that cell, and its energies at those charges are given the same changes.", "As the Fermi level rises through the gap, the defect's charge goes from +2 to +1, then 0. (+2/+1) lies 0.73 eV above the valence-band top and 1.73 eV below the conduction-band bottom. (+1/0) lies 1.32 eV above the valence-band top and 1.14 eV below the conduction-band bottom. No negative state was found to be stable in the gap (though the crossing (0/−1) lies only 0.45 eV inside the conduction band).", "Counting from the valence-band top, the study from r²SCAN's energies, in HSE06's gap of 2.2 eV, has (+2/+1) at 0.89 eV; (+1/0) at 1.45 eV. That puts (+2/+1) 1.34 eV and (+1/0) 0.78 eV below HSE06's conduction-band bottom.", "At a charge of +2, it has 4 C at 1.94 Å, where Si had 4 C at 1.89 Å. At a charge of +1, with one unpaired electron and 83% of the atoms' spin on one Mo, it has 4 C at 1.98 Å, where Si had 4 C at 1.89 Å. At a charge of 0, with two unpaired electrons and 85% of the atoms' spin on one Mo, it has 4 C at 2.03 Å, where Si had 4 C at 1.89 Å.", "The defect's own relaxation in DD-RSH-CAM gained 0.01 eV at +2, 0.01 eV at +1, 0.01 eV at 0, 0.01 eV at −1 and 0.01 eV at −2.", "At a charge of 0 the defect can capture a hole from the valence-band top, which frees 1.32 eV. The atoms then move, by 0.6 amu^½ Å in mass-weighted distance, and give 0.33 eV to phonons, so the emission peaks at 0.99 eV. Of that relaxation, 0.11 eV is the correction for the cell's size, mostly for the ions' polarisation beyond it. The motion and its forces are only those within the cell. By the forces that set off that motion, the phonons' mean energy is 92 meV, and so the Huang–Rhys factor is 3.5. That makes the band 0.41 eV wide at half its height in the cold, and 0.42 eV at 300 K. The two states' parabolas cross 0.75 eV up, which is the classical barrier to capture without light. Any error in DD-RSH-CAM's gap passes into these energies. Stiff modes rule the phonons' mean energy, so the Huang–Rhys factor is a lower bound. This isn't the light of a transition within Mo's own d or f shells, which wasn't calculated. This hybrid's light wasn't checked against measurement.", "The functionals r²SCAN, HSE06 and DD-RSH-CAM agree that this defect can turn positive (a donor level), and that it is stable at a charge of +2, +1 and 0. A level counts here however deep it is, and needn't dope the crystal. Of the levels that can be compared, (+1/0) differs most: r²SCAN, HSE06 and DD-RSH-CAM put it 65%, 58% and 54% of the way up their gaps, and differ by 11% of the gap. These results aren't independent: each hybrid starts from r²SCAN's structures and spins and tries no other charge, and r²SCAN takes HSE06's band edges.", "Across a series of dopants on Si's site in this crystal, r²SCAN, HSE06 and DD-RSH-CAM mostly agree on the trend of the levels that all three give as values. Among 16 dopants, 63 pairs of those levels have the same charges and lie at least 5% of the gap apart in some functional, and all three put 58 of these pairs in the same order. That leaves out any level that one of them doesn't settle, on which they may agree less. On whether a dopant can turn positive, negative, both or neither anywhere in the gap, they agree for 14 of the 20 whose stable charges all three give."]}, "run_times": {"this_property": ["Our DFT code, r²SCAN DFPT permittivity and Born charges with their ground state (2 atoms, 432 k-points, further k-points of its own for the field's response): 5 s on 4 vCPUs (Intel Xeon Platinum 8488C).", "Our DFT code, RPA@r²SCAN dielectric matrix at one q-point with its ground state (2 atoms, 16 k-points, 186 empty bands, 150 eV screening cutoff): 2 s on 4 vCPUs (Intel Xeon).", "Our DFT code, DD-RSH-CAM single point (2 atoms, 432 k-points): 3 s on 16 vCPUs (AMD EPYC).", "Our DFT code, DD-RSH-CAM's screened stand-in single point with band energies (2 atoms, 432 k-points, bands at 1 k-point): 5 s on 16 vCPUs (AMD EPYC).", "Our DFT code, r²SCAN single point (2 atoms, 432 k-points): 3 s on 4 vCPUs (AMD EPYC).", "Our DFT code, HSE06 single point with band energies (2 atoms, 432 k-points, bands at 1 k-point): 4 s on 16 vCPUs (AMD EPYC).", "Our DFT code, r²SCAN single point with band energies (2 atoms, 10×10×10 k-mesh, bands at 4 k-points): 3 s on 4 vCPUs (AMD EPYC).", "Our DFT code, r²SCAN DFPT Γ-point phonons, permittivity and Born charges with their ground state (2 atoms, 432 k-points, further k-points of its own for the field's response): 5 s on 4 vCPUs (AMD EPYC).", "pydefect, finite-size charge corrections, 27 runs: 2 to 3 s each on 4 vCPUs, summing to 57 s.", "Its runs, timed or not, include those on the perfect crystal, and the semilocal search for the defect's structures."]}}